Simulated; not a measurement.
{"formula": "AgInW2O8", "space_group": "P2/c", "property": "point defect", "of": {"defect": "Nb on W's site"}, "method": {"name": "r²SCAN supercell at one k-point, searched from several starting structures in PBEsol, relaxed in VASP, given its energies by single points in our DFT code, corrected for its size, and set against HSE06's band edges", "program": "VASP 6.6.1 for the supercells' structures, with our DFT code for their energies, our DFT code for the band edges and the permittivity, and pydefect 0.10.1 for the correction", "known_error": "Twenty-four acceptors' levels were 0.26 eV from measured ones on average, and mostly too deep, and localised holes were up to 0.8 eV too deep; formation energies were 0.5 eV off for Schottky and Frenkel pairs, nearly all in halides, and a like calculation of neutral oxygen vacancies was 0.8 eV off. All those tests but the oxygen vacancies' had VASP's energies for the supercells, and not our DFT code's. The cells weren't relaxed again in our DFT code, which would usually change the energies only slightly. A capture's relaxation and emission peak are more sensitive to that."}, "notes": ["Charges from +1 to −1 were calculated, in a supercell of 96 atoms whose images lie 11.6 Å apart. There, at one mean-value k-point, away from Γ, VASP relaxed eight defect structures with PBEsol, and then, with r²SCAN, the best at each charge that the defect held. A relaxation stops, often at its first step in the second functional, once it is predicted to gain under 4 meV more in the first or 8 meV in the second, and that gain is counted. One that runs out of steps may have up to 50 meV left. The size correction (after Kumagai and Oba) uses a static permittivity of 11.0 to 17.4 by axis.", "Where Nb has a partly filled d or f shell, its levels are less sure, since r²SCAN misplaces such a shell.", "Only the nearest neighbours are listed, so longer bonds may be left out. In such a compound of W, HSE06's gap may be too wide as well as too narrow, and the levels' depths err with it. The edges' error also passes into the formation energies of charged states, and of those with a shallow or localised carrier.", "The remaining notes are on the crystal's structure and ground state.", "r²SCAN puts Cu's and Ag's filled d levels too high, so such a compound's gap is typically 0.8 to 1.5 eV too narrow, and can close."], "caution": "Some of these results are doubtful; see the notes after them.", "values": {"host_band_gap_eV": 3.52, "stable_charges": [0, -1], "further_charges_may_be_stable": true, "transition_levels": [{"charges": "0/-1", "above_valence_band_eV": 0.95, "below_conduction_band_eV": 2.57, "kind": "hole localised at the defect"}], "formation_energy_with_fermi_level_at_valence_band_top_eV": {"0": 1.35, "-1": 2.3}, "formation_energy_with_fermi_level_in_mid_gap_eV": 0.54, "growth_for_these_energies": {"favours_the_defect": "most", "chemical_potentials_from_elements_at_0_K_eV": {"Nb": -7.61, "W": -5.95}, "in_equilibrium_with": ["elemental Ag", "O₂ gas at 1000 K and 1 bar", "solid WO₃ from the Materials Project", "solid InNbO₄ from the Materials Project"]}, "unpaired_electrons": {"0": 1, "-1": 0}, "capture_of_a_carrier": {"charge_before": 0, "captures": "electron", "zero_phonon_line_eV": 2.57, "relaxation_energy_eV": 0.55, "mean_phonon_energy_meV": 65, "huang_rhys_factor": 8.3, "classical_barrier_to_nonradiative_capture_eV": 1.88, "emission_peak_if_radiative_eV": 2.03, "emission_width_at_300_K_eV": 0.48}}, "structure": {"cell": {"a": 10.271, "b": 5.84, "c": 5.039, "beta": 90.84}, "sites": [["Ag", "2e", 0, 0.186, 0.25], ["In", "2f", 0.5, 0.1858, 0.25], ["W", "4g", 0.2597, 0.3223, 0.7549], ["O", "4g", 0.1476, 0.1319, 0.6197], ["O", "4g", 0.1714, 0.4051, 0.0622], ["O", "4g", 0.369, 0.3961, 0.4514], ["O", "4g", 0.3847, 0.1234, 0.8963]], "relaxed_in": "r²SCAN", "starting_structure": "a calculated one from the Materials Project"}, "ground_state": {"method": "r²SCAN", "program": "our DFT code", "energy_above_hull_meV_per_atom": 0, "magnetic_order": "none"}, "notes_on_the_results": {"notes": ["Aligned by the mean electrostatic potential, HSE06's valence-band top lies 0.81 eV below r²SCAN's, and its conduction-band bottom 0.39 eV above r²SCAN's, whose gap is 2.32 eV with the supercell's settings. These values leave out spin–orbit coupling, which narrows the ground state's gap by 0.08 eV. Unless it is said below, a deep level stays put while those edges move, so its depth changes by that edge's shift.", "The formation energies and levels are from single points in our DFT code with r²SCAN, at the same k-point, on the structures that VASP relaxed: the perfect cell's and the defect's at charges of +1, 0 and −1, and also as the trapped hole distorts it. The elements' energies are our DFT code's too, as the chemical potentials are. The structures, the spins, the orbitals that decide which states count and the relaxation that follows a capture are VASP's. So are r²SCAN's own gap and band edges above, and the energy by which the perfect crystal traps a carrier, which therefore compares only roughly with the energies here.", "At the level (0/−1) the hole is localised on a single Ag (one with 6 O neighbours). Its energy is taken from the orbital that it empties, in the distorted cell with that orbital filled, since r²SCAN would spread it out, and moves with the valence-band top from r²SCAN to HSE06. It isn't known whether the defect can turn positive, since no starting structure put a second hole into the first one's distortion.", "At a charge of −1, it has 5 O at 1.80 to 2.17 Å, where W had 5 O at 1.73 to 2.07 Å. At a charge of 0 the defect has the localised hole. 63% of its orbital is on one Ag, with 8% on one O nearby. The Ag's 6 bonds to O, of 2.32 to 2.51 Å, change by between −0.20 and +0.03 Å.", "At a charge of 0 the defect can capture an electron from the conduction-band bottom, which frees 2.57 eV. The atoms then move, by 2.0 amu^½ Å in mass-weighted distance, and give 0.55 eV to phonons, so the emission peaks at 2.03 eV. Of that relaxation, 0.20 eV is the correction for the cell's size, mostly for the ions' polarisation beyond it. The motion and its forces are only those within the cell. By the forces that set off that motion, the phonons' mean energy is 65 meV, and so the Huang–Rhys factor is 8.3. That makes the band 0.45 eV wide at half its height in the cold, and 0.48 eV at 300 K. The two states' parabolas cross 1.9 eV up, which is the classical barrier to capture without light. Any error in HSE06's gap passes into these energies. Stiff modes rule the phonons' mean energy, so the Huang–Rhys factor is a lower bound. This isn't the light of a transition within Nb's own d or f shells, which wasn't calculated. The electron is taken from its band's edge, though by this method it first traps itself in this crystal, by 0.41 eV, which would lower the zero-phonon line by as much. In our tests in GaN, this method's emission peaks were 0.15 to 0.9 eV too low.", "By this method a hole also traps itself in the perfect crystal, by 0.45 eV, so no more than the rest of its depth binds it to the defect.", "O₂ is taken as no richer than at 1000 K and 1 bar, and all else is at 0 K. With the Fermi level less than 1.22 eV below the conduction-band bottom its energy is below zero, so it would form until it had pushed the Fermi level back.", "Another form of this crystal is 3 meV per atom lower, so this one may be unstable to a distortion that this supercell can't hold."]}, "run_times": {"this_property": ["Our DFT code, r²SCAN single point (24 atoms, 36 k-points): 15 s on 4 vCPUs (AMD EPYC).", "Our DFT code, HSE06 single point with band energies (24 atoms, 36 k-points, bands at 6 k-points): 3.8 min on 16 vCPUs (AMD EPYC).", "Our DFT code, r²SCAN single point with band energies (24 atoms, 64 k-points, bands at 4 k-points): 21 s on 4 vCPUs (AMD EPYC).", "Our DFT code, r²SCAN DFPT Γ-point phonons, permittivity and Born charges with their ground state (24 atoms, 48 k-points, further k-points of its own for the field's response): 87 s on 16 vCPUs (AMD EPYC).", "pydefect, finite-size charge corrections, 18 runs: 2 to 4 s each on 4 vCPUs, summing to 53 s.", "Our DFT code, r²SCAN single point, 5 runs (96 atoms, 1 k-point): from 46 s (charged cell) to 2.3 min (spin-polarised) on 4 vCPUs (Intel Xeon), summing to 6.7 min.", "Our DFT code, r²SCAN single point with band energies (24 atoms, 64 k-points, bands at 14 k-points): 38 s on 4 vCPUs (Intel Xeon).", "Its runs, timed or not, include those on the perfect crystal, and any on an element, but not those behind its hull of competing phases."]}}